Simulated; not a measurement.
{"formula": "C8H10N4O4", "space_group": "P-1", "property": "orbital make-up of the electronic states", "method": {"name": "r²SCAN+rVV10, with Löwdin's projections of the states", "program": "our DFT code", "known_error": "In our tests on 61 crystals, our DFT code and VASP agreed within 0.05 eV on a centre and 1 point on a share nine times in ten, but another choice of orbitals often changes a share by 10 to 60% of itself, and typically moves a centre by 0.1 eV, or by 0.3 for an early metal's d and 0.7 for a metal's p."}, "notes": ["Our DFT code projects the states on free atoms' orbitals, made orthogonal by Löwdin's method, and our own script averages over energy, so counts and shares are approximate.", "A shell's centre is the mean energy of the middle 80% of its filled states, over all its element's atoms, and its marks are the means around their 10% and 90% points. Its count includes its share of the bonds, so a formally empty shell has one too.", "Energies are from the valence-band top, and states are counted down to −12 eV. A shell may have gaps between its marks, so its centre is a mean and needn't be a level. Weight in a distant band can pull a mark far out, and the centre too.", "The shares of the highest filled and the lowest empty state are means over any states that are degenerate with them. Those within 0.3 eV can differ, since a flatter band nearby can outweigh that state.", "The rest of the states lies in shells that aren't named, such as most elements' outer s, or in no orbital, as between the atoms.", "The remaining notes are on the crystal's structure and ground state.", "In a crystal of molecules, the gap in r²SCAN+rVV10 was typically 35 to 45% narrower than by G₀W₀ in our tests."], "caution": "Some of these results are doubtful; see the notes after them.", "values": {"filled_shells": {"C 2p": {"electrons_per_atom": 2.5, "centre_eV": -5.14, "lower_mark_eV": -9.7, "upper_mark_eV": -1.0}, "H 1s": {"electrons_per_atom": 0.6, "centre_eV": -5.8, "lower_mark_eV": -10.1, "upper_mark_eV": -2.7}, "O 2p": {"electrons_per_atom": 4.7, "centre_eV": -3.32, "lower_mark_eV": -7.5, "upper_mark_eV": -0.5}, "N 2p": {"electrons_per_atom": 3.5, "centre_eV": -4.32, "lower_mark_eV": -9.8, "upper_mark_eV": -0.4}}, "shares_within_0.3_eV_of_the_valence_band_top_percent": {"N 2p": 40, "O 2p": 27, "C 2p": 21, "H 1s": 4, "the rest": 8}, "shares_within_0.3_eV_of_the_conduction_band_bottom_percent": {"C 2p": 51, "N 2p": 29, "O 2p": 15, "H 1s": 1, "the rest": 3}, "shares_of_the_highest_filled_state_percent": {"N 2p": 40, "O 2p": 27, "C 2p": 20, "H 1s": 3, "the rest": 9}, "shares_of_the_lowest_empty_state_percent": {"C 2p": 53, "N 2p": 26, "O 2p": 16, "H 1s": 1, "the rest": 4}}, "structure": {"cell": {"a": 8.17, "b": 8.052, "c": 8.391, "alpha": 111.45, "beta": 99.7, "gamma": 109.91}, "sites": [["C", "2i", 0.0406, 0.1986, 0.2985], ["C", "2i", 0.1095, 0.7686, 0.6362], ["C", "2i", 0.1513, 0.3926, 0.9179], ["C", "2i", 0.1614, 0.8406, 0.5161], ["C", "2i", 0.2385, 0.2842, 0.9821], ["C", "2i", 0.3199, 0.644, 0.6269], ["C", "2i", 0.372, 0.7145, 0.5054], ["C", "2i", 0.3853, 0.2468, 0.9105], ["H", "2i", 0.0155, 0.7005, 0.8876], ["H", "2i", 0.0009, 0.3114, 0.8689], ["H", "2i", 0.0982, 0.9226, 0.4737], ["H", "2i", 0.192, 0.539, 0.0294], ["H", "2i", 0.1964, 0.4139, 0.8095], ["H", "2i", 0.2793, 0.0168, 0.1734], ["H", "2i", 0.3092, 0.8872, 0.2693], ["H", "2i", 0.3858, 0.5648, 0.672], ["H", "2i", 0.4791, 0.693, 0.4516], ["H", "2i", 0.4498, 0.876, 0.0825], ["O", "2i", 0.1306, 0.129, 0.3614], ["O", "2i", 0.2957, 0.8975, 0.1544], ["O", "2i", 0.4361, 0.3085, 0.8056], ["O", "2i", 0.4492, 0.1431, 0.9693], ["N", "2i", 0.0716, 0.254, 0.1669], ["N", "2i", 0.1878, 0.6696, 0.6916], ["N", "2i", 0.2026, 0.2214, 0.0988], ["N", "2i", 0.2919, 0.8122, 0.4497]], "relaxed_in": "r²SCAN+rVV10", "starting_structure": "a measured one from the Crystallography Open Database"}, "ground_state": {"method": "r²SCAN+rVV10", "program": "our DFT code", "energy_above_hull_meV_per_atom": 236, "magnetic_order": "none"}, "notes_on_the_results": {"notes": ["What a shell has below the lowest energy that is counted, as in the 2s bands of N, O and F, is left out, so its count can be short. That limit may run through a band here, so the marks and centres of H 1s may depend on it.", "The remaining notes are on the crystal's structure and ground state.", "Its volume ends 6% smaller than in the measured structure from which it began. The calculation leaves out thermal and zero-point expansion."]}, "run_times": {"this_property": ["Our DFT code, r²SCAN+rVV10 single point with density of states (52 atoms, 4×4×4 k-mesh, 576-point k-mesh for the density of states): 1.9 min on 16 vCPUs (AMD EPYC)."]}}